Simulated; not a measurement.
{"formula": "Ca2Cu2Ge", "space_group": "C2/c", "property": "plasma frequency and Fermi velocity", "method": {"name": "r²SCAN", "program": "The DFT code and BoltzTraP2 26.3.1", "known_error": "In our tests on 28 metals, its plasma frequencies missed the measured ones by 13% in the median and were mostly too high, most of all in the magnets Fe and FeSn, at 1.7 and 2.6 times the measured."}, "notes": ["BoltzTraP2 interpolated the bands from 2114 irreducible k-points. The sums over the Fermi surface are at 300 K, without spin–orbit coupling. The plasma frequency is Drude's, unscreened. All electrons are taken to have one mean free path λ, which isn't calculated. Correlations that make electrons heavier are left out."], "structure": {"cell": {"a": 9.317, "b": 5.513, "c": 7.942, "beta": 103.02}, "sites": [["Ca", "8f", 0.1521, 0.1316, 0.154], ["Cu", "8f", 0.1315, 0.3688, 0.5], ["Ge", "4e", 0, 0.6405, 0.25]], "relaxed_in": "r²SCAN", "starting_structure": "a calculated one from the Alexandria database"}, "values": {"plasma_frequency_eV": 1.95, "rms_fermi_velocity_1e5_m_per_s": 3.53, "resistivity_times_mean_free_path_1e-16_ohm_m2": 50.9, "lowest_plasma_frequency_eV": 1.46, "highest_plasma_frequency_eV": 2.32, "resistivity_times_mean_free_path_along_best_axis_1e-16_ohm_m2": 40.6, "resistivity_times_mean_free_path_along_worst_axis_1e-16_ohm_m2": 77.0}, "ground_state": {"method": "r²SCAN", "program": "dft", "energy_above_hull_meV_per_atom": 78, "magnetic_order": "none"}, "notes_on_the_results": {"notes": ["The plasma frequency is 2.32 eV at 6° from [10−1], 1.97 at 3° from [101] and 1.46 along b, with a root mean square of 1.95. On their own k-mesh, these sums have 0.23 states per eV and atom at the Fermi level.", "The resistivity times λ is 40.6 × 10⁻¹⁶ Ω m² at 7° from [10−1], 47.0 at 16° from [101] and 77.0 along b, with a harmonic mean of 50.9."]}, "run_times": {"this_property": ["r²SCAN single point with band energies, 8 runs (10 atoms, 240 k-points): from 14 s (bands at 115 k-points) to 43 s (bands at 1,057 k-points) on 16 vCPUs (AMD EPYC), summing to 3.8 min.", "BoltzTraP2, band interpolation and Boltzmann transport, 4 runs (10 atoms, 4 bands): from 2 s (115 irreducible k-points) to 17 s (2,114 irreducible k-points) on 4 vCPUs (Intel Xeon), summing to 25 s.", "Together these used 62 vCPU-minutes."]}}